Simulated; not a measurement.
{"formula": "LiBa3Tc2O9", "space_group": "P-3m1", "property": "magnetic ground state among collinear orders", "method": {"name": "r²SCAN", "program": "dft", "known_error": "On oxides and halides that come out as metals without a U in our tests, it told rightly whether a magnet has a net moment or is an antiferromagnet in 25 of 44, and gave moments to 32 of 38 that have no magnetic order. Its competing phases and elements may have used any of our builds. Put on one zero, their energies agreed within 0.13 meV per atom in nine of ten, but about one magnetic run in fifty ended in another state."}, "notes": ["The moments are spins alone, and a site's is that within a sphere whose radius is about 0.4 of its atom's shortest bond. That holds only a third to three quarters of a 4d or 5d ion's spin.", "A label such as O1 counts that element's sites, in the structure's order.", "Without a U, r²SCAN can turn an insulating oxide or halide with moments into a metal.", "r²SCAN can give a metal moments that are too large, or that the real one lacks, and can choose the wrong order."], "caution": "Some of these results are doubtful; see the notes after them.", "structure": {"cell": {"a": 5.704, "c": 7.028}, "sites": [["Li", "1a", 0, 0, 0], ["Ba", "1b", 0, 0, 0.5], ["Ba", "2d", "1/3", "2/3", 0.159], ["Tc", "2d", "1/3", "2/3", 0.6702], ["O", "3f", 0.5, 0, 0.5], ["O", "6i", 0.1764, 0.8236, 0.8171]], "relaxed_in": "r²SCAN", "starting_structure": "a calculated one from the Alexandria database"}, "values": {"magnetic_order": "antiferromagnetic", "kind_of_order_is_decided_in_this_method": false, "net_moment_μB_per_formula_unit": 0.0, "site_moments_μB": {"Tc": [0.68, -0.68], "O1": [0.04, -0.04, 0.0], "O2": [0.09, -0.09, 0.06, -0.06]}, "list_of_orders": [{"order": "the ground state's order (spins opposed in 1/3 of the Tc–Tc pairs at 4.09 Å, 1/3 at 5.67 Å and 2/3 at 5.71 Å)", "energy_meV_per_magnetic_atom": -15.4}, {"order": "spins opposed in 1/3 of the Tc–Tc pairs at 4.09 Å, 2/3 at 5.67 Å and 2/3 at 5.71 Å", "energy_meV_per_magnetic_atom": -10.7}, {"order": "parallel spins", "energy_meV_per_magnetic_atom": 0}, {"order": "spins opposed in 2/3 of the Tc–Tc pairs at 4.09 Å, 1/3 at 5.67 Å and 2/3 at 5.71 Å", "energy_meV_per_magnetic_atom": 3.8}, {"order": "spins opposed in all of the Tc–Tc pairs at 4.09 Å, none at 5.67 Å and none at 5.71 Å", "energy_meV_per_magnetic_atom": 55}]}, "ground_state": {"method": "r²SCAN", "program": "dft", "energy_above_hull_meV_per_atom": 0}, "notes_on_the_results": {"notes": ["By their coarse meshes of k-points, the list's energies can be several meV off.", "The magnetic order is undecided, since the states that were compared may fill their orbitals differently. The values are for the one that ends lowest. Spins are opposed in 1/3 of the Tc–Tc pairs at 4.07 Å and in 1/3 at 5.69 Å. The spins form (100) layers 1.6 to 3.3 Å apart, two up and two down. The pairs that O bridges at over 140° are Tc–O–Tc at 4.07 Å (180°), 1/3 opposed.", "This is the lowest state found from 13 collinear starts. The list's distances and energies, per Tc, are from rougher runs with fewer k-points, on the structure relaxed from parallel spins. With the two compared states relaxed and with the full k-points, this state lies 21 meV per Tc below parallel spins. The list leaves out further states, from +7.7 up.", "This order drops a symmetry axis through the Tc ions, whose partly filled d level can then take a filling of its orbitals that parallel spins may have missed. So its difference from parallel spins may not be a coupling of the spins, and the order is in doubt.", "In its magnetic order, a distortion strains the crystal by up to 0.6% and shifts atoms by up to 0.01 Å, which is averaged out in the structure that is given. Before that averaging, Tc has 6 O at 1.86 to 2.06 Å."]}}